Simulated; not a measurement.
{"formula": "Ge", "space_group": "Fd-3m", "property": "the optical frequencies, with the atoms that move in each", "method": {"name": "lattice dynamics at Γ, starting from the crystal as relaxed in r²SCAN0", "program": "our DFT code", "run_in": "r²SCAN0", "as_run": ["Our DFT code calculated the vibrations at Γ by perturbation theory in r²SCAN0, for the relaxed crystal."], "in_general": "The harmonic frequencies at the zone centre of the primitive cell are calculated in the ground state's own method and magnetic order, for a metal or an insulator. They leave out the longitudinal shift, anharmonicity and the rest of the zone, so they can't show that a crystal is stable. Against 15 or more crystals' measurements, r²SCAN's and HSE06's highest frequency was typically 2 or 3% off, more if soft. Our DFT code gives the force constants, or VASP the forces on displaced atoms, from which our own scripts take them. The scripts impose the crystal's symmetry and the acoustic sum rule, and find the modes."}, "notes": ["Our DFT code calculated the vibrations at Γ by perturbation theory in r²SCAN0, for the relaxed crystal."], "structure": {"origin_choice": 2, "cell": {"a": 5.639}, "sites": [["Ge", "8a", 0.125, 0.125, 0.125]], "relaxed_in": "r²SCAN0", "starting_structure": "a measured one from the Crystallography Open Database"}, "values": {"lowest_optical_vibration_at_Γ_in_cm⁻¹": 312, "highest_vibration_at_Γ_without_the_longitudinal_shift_in_cm⁻¹": 312}, "notes_on_the_results": {"notes": ["Optical vibrations at Γ in cm⁻¹: 312 (×3).", "The root mean square of all the frequencies at Γ, with the three acoustic ones as zero, is 220 cm⁻¹."]}, "run_times": {"this_calculation": ["Our DFT code, r²SCAN0 DFPT Γ-point phonons with their ground state (2 atoms, 1,024 k-points): 1.7 min on 32 vCPUs (Intel Xeon)."]}}